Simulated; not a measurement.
{"formula": "CaTe2O5", "space_group": "Pbcn", "property": "Bader charges", "method": {"name": "r²SCAN, with Bader's analysis of the density", "program": "our DFT code", "known_error": "In our tests on over 100 crystals, our DFT code's and VASP's mean charges of an element differed by 0.01 e in the median, and by about 0.3 e at most, in perchlorates, where our DFT code's match a calculation with all the electrons."}, "notes": ["A Bader charge is not an oxidation state: in a salt it's usually smaller, and in an alloy it also counts how the atoms share the space.", "Our own script averages the atoms' charges, and gives any maximum of the density on a bond between two like atoms of a non-metal or metalloid to those atoms.", "The values leave out spin–orbit coupling.", "The remaining notes are on the crystal's structure and ground state.", "The gap in r²SCAN is typically 20 to 30% too narrow, by our tests."], "values": {"mean_charges_e": {"Ca": 1.64, "Te": 2.36, "O": -1.27}, "mean_basin_volumes_Å3": {"Ca": 12.0, "Te": 19.9, "O": 17.6}}, "structure": {"cell": {"a": 7.443, "b": 11.475, "c": 6.545}, "sites": [["Ca", "4c", 0, 0.057, 0.25], ["Te", "8d", 0.1276, 0.3415, 0.0295], ["O", "4c", 0, 0.4262, 0.25], ["O", "8d", 0.1654, 0.0699, 0.5503], ["O", "8d", 0.1962, 0.2145, 0.1856]], "relaxed_in": "r²SCAN", "starting_structure": "a calculated one from the Alexandria database"}, "ground_state": {"method": "r²SCAN", "program": "our DFT code", "energy_above_hull_meV_per_atom": 28, "magnetic_order": "none"}, "notes_on_the_results": {"notes": ["The remaining notes are on the crystal's structure and ground state.", "The crystal lies 28 meV per atom above another structure of this formula, a measured one (COD 2016767) in space group P2_1/c."]}, "run_times": {"this_property": ["Our DFT code, r²SCAN single point with Bader charges (32 atoms, 90 k-points): 20 s on 16 vCPUs (AMD EPYC)."]}}